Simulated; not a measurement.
{"what": "The passage of one Cd atom through monolayer h-BN with a single N vacancy.", "series": ["Metals through monolayer h-BN with a single N vacancy (the metal changes)", "Cd through openings in monolayer h-BN (the opening changes)"], "method": "Plane-wave PAW DFT in our DFT code, with a smooth cutoff about 510 eV, Gaussian smearing of 0.01 eV, a dipole correction and a search for lower electronic states at each minimum and top. Structures, and every value that names no other method, are from r²SCAN+rVV10 on Γ alone, at its own lattice constant. The values of HSE06+rVV10, rev-vdW-DF2, RPBE are single points at those structures, and not their own minima or saddles. HSE06's rVV10 has our DFT code's own fitted damping. RPBE has no dispersion. The periodic cell is neutral, with one guest, and the sheet free-standing, with no substrate, metal film or field. Energies are static, with no zero-point or thermal terms, and with collinear spin and no spin–orbit coupling.", "search": "The learned potential PET-MAD-S 1.6 proposed the structures: it dropped the atom on up to ten spots of each face (or of one, where they're alike) and put it at 16 random places in the sheet, all within 2.3 Å of the defect's middle, and relaxed 10 ways through, of which 1 had its minima relaxed in DFT. The minima and tops given here were then relaxed in r²SCAN+rVV10, with every atom free and the cell fixed, the tops by a climbing elastic band. The atom was also dropped into the widest channel in r²SCAN+rVV10 itself. The path is the lowest over all those hops, which may be joined through copies by symmetry. Hops that looked far lower than the highest weren't climbed. No path was tried on which the atom stays behind in place of one of the sheet's, so a lower route may exist.", "lab_check": "The barriers are unchecked, as we found no measured one for a metal's passage through a known opening. Against related measurements, mostly on supported sheets or bulk crystals, r²SCAN+rVV10 missed two of our marks. Taking a top under the free atom's energy plus 0.3 eV as passable, it gave 4 of 5 reported outcomes (3 of them inferred with DFT's help), but not the only one that was blocked, Au at bilayer silica. For K on graphene it gave a binding 46% (0.46 eV) stronger, and a height just over 7% lower, than those on graphite, against marks of 25% and 7%. It met our marks on 6 bond lengths in graphene's holes (1.2% off on average; 4 are EXAFS fits of N-doped carbon powders) and on adatoms' sites and magnetism (5 of 6 right, but not Co's site).", "known_errors": "The search can miss a lower path or minimum. A second one, with other random starts and twice the effort, moved 5 of 58 random cases' barriers by over 0.1 eV: one down by 0.4 eV (53%), and four up by 8 to 14%. Another learned potential led DFT to a barrier over 0.1 eV lower in 2 of 27 (by 4 to 5%), and to such a deeper minimum in 1 of 28 (by 7% of its binding). Cells about twice as large moved 10 barriers by 0.05 eV on average (1.5% of their mean, but 45% of the smallest), and their binding energies by up to 7%, though the cases that depend most on the k-mesh weren't among them. In 4 cases VASP, on the same structures, differed by up to 0.02 eV in the barrier (at most 8%) and up to 0.13 eV in the binding energy (29% of that one).", "definitions": "A minimum counts if the guest has pulled none of the sheet's atoms from its place and lies within 3.1 Å of the defect's axis, or else only where no other was found. A landing is the lowest such one that an atom dropped from that side relaxed into, which can lie within the sheet, or at which the proposed paths stopped at over 0.5 Å from the middle on that side, if the way from there has the same top. A barrier is the path's top over that landing, so it leaves out the energy to get away again afterwards. The binding energy is the free atom's and the empty sheet's, less that of the deepest minimum that counts, which needn't lie on the path. A height is over the sheet's middle plane, as that lies about the atom. The solid metal is hcp Cd.", "empty_sheet": {"cell": "B36N35", "unstrained_lattice_constant_A": 2.499, "faces_are_alike": false, "widest_straight_channel_radius_to_the_nuclei_A": 1.39, "buckling_A": 0.49, "cell_moment_muB": {"r²SCAN+rVV10": 1.0, "HSE06+rVV10": 1.0, "rev-vdW-DF2": 1.0, "RPBE": 1.0}, "highest_filled_and_lowest_empty_level_from_the_upper_vacuum_eV": {"r²SCAN+rVV10": [-3.67, -2.22], "HSE06+rVV10": [-3.92, -2.13]}, "about": "This is the lowest form that was found from starts near the plain cut. One whose atoms have hopped to other sites could be lower.", "largest_move_as_the_opening_relaxed_A": 0.35}, "free_atom_moment_muB": {"r²SCAN+rVV10": 0.0, "HSE06+rVV10": 0.0, "rev-vdW-DF2": 0.0, "RPBE": 0.0}, "energies": {"barrier_from_above_eV": {"r²SCAN+rVV10": 4.67, "HSE06+rVV10": 4.92, "rev-vdW-DF2": 4.96, "RPBE": 5.27}, "barrier_from_below_eV": {"r²SCAN+rVV10": 4.67, "HSE06+rVV10": 4.92, "rev-vdW-DF2": 4.95, "RPBE": 5.26}, "binding_energy_eV": {"r²SCAN+rVV10": 0.42, "HSE06+rVV10": 0.41, "rev-vdW-DF2": 0.28, "RPBE": -0.04}, "top_over_the_free_atom_eV": {"r²SCAN+rVV10": 4.25, "HSE06+rVV10": 4.5, "rev-vdW-DF2": 4.68, "RPBE": 5.31}, "deepest_minimum_over_the_solid_metal_eV": {"r²SCAN+rVV10": 0.91}, "top_over_the_solid_metal_eV": {"r²SCAN+rVV10": 5.58}, "deepest_minimum_over_an_adatom_on_the_perfect_sheet_eV": {"r²SCAN+rVV10": -0.25, "HSE06+rVV10": -0.25, "rev-vdW-DF2": -0.15, "RPBE": -0.08}, "top_over_an_adatom_on_the_perfect_sheet_eV": {"r²SCAN+rVV10": 4.42, "HSE06+rVV10": 4.67, "rev-vdW-DF2": 4.81, "RPBE": 5.19}}, "agreement": {"barrier_from_above": "The 4 functionals span 0.60 eV (13% of r²SCAN+rVV10's value), and agree on the sign.", "binding_energy": "The 4 functionals span 0.46 eV (110% of r²SCAN+rVV10's value), and differ in sign.", "top_over_the_free_atom": "The 4 functionals span 1.06 eV (25% of r²SCAN+rVV10's value), and agree on the sign."}, "rates": {"about": "log₁₀ of the passages a second of an atom at the upper landing, by Arrhenius's law with an assumed, and not calculated, attempt frequency of 10¹³ per second. It leaves out getting away on the far side, and the atom's leaving by easier ways.", "at_100_C": {"r²SCAN+rVV10": -50.1, "HSE06+rVV10": -53.4, "rev-vdW-DF2": -54.0, "RPBE": -58.2, "spread_in_decades": 8.1}, "at_400_C": {"r²SCAN+rVV10": -22.0, "HSE06+rVV10": -23.8, "rev-vdW-DF2": -24.1, "RPBE": -26.5, "spread_in_decades": 4.5}}, "landing_from_above": {"height_A": 2.73, "nearest_neighbours_A": {"B": [2.52]}, "guest_hirshfeld_moment_muB": 0.4, "guest_bader_charge_e": 0.04, "largest_move_of_a_sheet_atom_A": 0.47, "cell_moment_muB": {"r²SCAN+rVV10": 1.0, "HSE06+rVV10": 1.0, "rev-vdW-DF2": 1.0, "RPBE": 1.0}, "highest_filled_and_lowest_empty_level_from_the_upper_vacuum_eV": {"r²SCAN+rVV10": [-3.87, -2.66], "HSE06+rVV10": [-4.02, -2.58]}}, "landing_from_below": {"height_A": -2.74, "nearest_neighbours_A": {"B": [2.51]}, "guest_hirshfeld_moment_muB": 0.41, "guest_bader_charge_e": 0.04, "largest_move_of_a_sheet_atom_A": 0.72, "cell_moment_muB": {"r²SCAN+rVV10": 1.0, "HSE06+rVV10": 1.0, "rev-vdW-DF2": 1.0, "RPBE": 1.0}, "highest_filled_and_lowest_empty_level_from_the_upper_vacuum_eV": {"r²SCAN+rVV10": [-3.67, -2.45], "HSE06+rVV10": [-3.84, -2.39]}}, "top_of_the_path": {"height_A": -0.47, "nearest_neighbours_A": {"N": [2.04], "B": [2.1, 2.13, 2.35]}, "guest_hirshfeld_moment_muB": 0.14, "guest_bader_charge_e": 0.49, "sheet_bonds_opened": ["B–N from 1.45 to 3.09 Å"], "largest_move_of_a_sheet_atom_A": 1.87, "cell_moment_muB": {"r²SCAN+rVV10": 1.0, "HSE06+rVV10": 1.0, "rev-vdW-DF2": 1.0, "RPBE": 1.0}, "highest_filled_and_lowest_empty_level_from_the_upper_vacuum_eV": {"r²SCAN+rVV10": [-3.82, -2.62], "HSE06+rVV10": [-4.1, -2.51]}, "energy_of_bending_the_sheet_alone_eV": 7.05}, "path": {"about": "From above to below, in r²SCAN+rVV10. Energies count from the landing from above, and the images' include the smearing's entropy.", "steps": [{"minimum_eV": 0.0, "height_A": 2.73, "nearest_neighbours_A": {"B": [2.52]}}, {"hop": "climbed", "top_eV": 4.67, "images_height_A": [2.73, 2.63, 1.87, 1.25, 0.79, -0.47, -1.88, -2.41, -2.74], "images_eV": [0.0, 0.11, 3.85, 4.08, 4.25, 4.67, 3.13, 0.35, 0.0], "images_cell_moment_muB": [1.0, 1.0, 1.0, 1.0, 1.0, 1.0, 1.0, 1.0, 1.0]}, {"minimum_eV": 0.0, "height_A": -2.74, "nearest_neighbours_A": {"B": [2.51]}}], "crosses_this_far_from_the_axis_A": 0.7}, "structures": {"about": "Cartesian positions in Å, from r²SCAN+rVV10, of the guest and of 24 of the sheet's atoms about its way.", "cell": [[14.996, 0.0, 0.0], [-7.498, 12.987, 0.0], [0.0, 0.0, 14.0]], "empty": ["B -1.09 0.70 0.12", "B -2.47 2.87 -0.01", "N -1.21 2.15 -0.03", "B 1.24 -3.60 -0.13", "B 0.00 -1.43 -0.35", "N 1.23 -2.14 -0.17", "B 1.09 0.70 0.12", "N 2.39 0.00 0.14", "B 0.00 2.91 -0.05", "N 1.21 2.15 -0.03", "N 0.00 4.34 -0.08", "B 2.47 -1.44 0.01", "N 3.73 -2.16 0.04", "B 3.68 0.71 0.12", "B 2.47 2.87 -0.01", "N 3.72 2.15 0.07", "N -3.73 -2.16 0.03", "B -3.68 0.71 0.12", "N -2.39 0.00 0.14", "N -3.72 2.15 0.07", "B -1.24 -3.60 -0.13", "N 0.00 -4.33 -0.15", "B -2.47 -1.44 0.00", "N -1.23 -2.14 -0.17"], "landing_from_above": ["Cd -0.33 0.19 2.81", "B -1.29 0.74 0.55", "B -2.51 2.88 0.16", "N -1.26 2.16 0.25", "B 1.25 -3.58 -0.02", "B 0.09 -1.29 -0.13", "N 1.27 -2.13 -0.01", "B 1.17 0.57 -0.13", "N 2.48 -0.03 -0.01", "B -0.02 2.85 0.04", "N 1.18 2.05 -0.11", "N 0.00 4.30 -0.02", "B 2.53 -1.46 0.01", "N 3.77 -2.18 0.03", "B 3.73 0.71 -0.02", "B 2.45 2.82 -0.10", "N 3.73 2.14 -0.07", "N -3.73 -2.15 -0.02", "B -3.75 0.73 0.16", "N -2.50 0.01 0.25", "N -3.76 2.17 0.18", "B -1.22 -3.54 -0.10", "N 0.01 -4.30 -0.07", "B -2.48 -1.41 0.03", "N -1.19 -2.05 -0.11"], "landing_from_below": ["Cd 0.33 0.19 -2.82", "B -1.17 0.57 0.12", "B -2.45 2.82 0.09", "N -1.18 2.05 0.10", "B 1.22 -3.53 0.09", "B -0.09 -1.29 0.12", "N 1.19 -2.05 0.10", "B 1.29 0.75 -0.57", "N 2.50 0.01 -0.26", "B 0.02 2.85 -0.05", "N 1.26 2.16 -0.26", "N 0.00 4.30 0.01", "B 2.48 -1.41 -0.05", "N 3.73 -2.15 0.01", "B 3.75 0.73 -0.16", "B 2.51 2.88 -0.16", "N 3.76 2.17 -0.17", "N -3.77 -2.18 -0.01", "B -3.73 0.71 0.03", "N -2.48 -0.03 0.02", "N -3.72 2.14 0.08", "B -1.25 -3.58 0.02", "N -0.01 -4.30 0.07", "B -2.53 -1.46 0.01", "N -1.27 -2.13 0.02"], "top_of_the_path": ["Cd -0.60 0.38 -0.20", "B -1.70 0.45 1.87", "B -2.45 2.89 -0.17", "N -1.24 2.28 -0.57", "B 1.26 -3.61 0.21", "B -0.01 -1.53 0.43", "N 1.25 -2.15 0.21", "B 1.40 0.80 -0.82", "N 2.52 0.00 -0.46", "B 0.00 2.96 -0.64", "N 1.30 2.23 -0.76", "N 0.02 4.39 -0.47", "B 2.48 -1.42 -0.12", "N 3.73 -2.14 -0.07", "B 3.78 0.73 -0.37", "B 2.54 2.93 -0.53", "N 3.78 2.18 -0.42", "N -3.78 -2.20 0.41", "B -3.80 0.73 0.46", "N -2.67 -0.08 0.99", "N -3.69 2.14 0.16", "B -1.26 -3.66 0.37", "N 0.01 -4.34 0.27", "B -2.57 -1.53 0.67", "N -1.28 -2.22 0.58"]}, "run_times": ["relaxation with r²SCAN+rVV10 in our DFT code (2 atoms): 4 s on 8 vCPUs (AMD EPYC).", "starting structures, relaxed by the learned potential PET-MAD-S 1.6 (71 atoms): 65 s on 4 vCPUs (AMD EPYC).", "r²SCAN+rVV10 relaxations in our DFT code, with searches for lower electronic states, 19 runs (71 to 72 atoms): 63 to 293 s each on 16 vCPUs (AMD EPYC, Intel Xeon).", "a search for resting places and paths, by the learned potential PET-MAD-S 1.6 (72 atoms): 418 s on 8 vCPUs (AMD EPYC).", "r²SCAN+rVV10 climbing elastic band in our DFT code, with a search for lower electronic states at its top (72 atoms): 1,361 s on 16 vCPUs (AMD EPYC 9755).", "single points in our DFT code, with searches for lower electronic states, by r²SCAN+rVV10, rev-vdW-DF2, RPBE, 5 runs (1 to 72 atoms): 33 to 158 s each on 16 vCPUs (AMD EPYC, Intel Xeon).", "HSE06+rVV10 single point in our DFT code, started from r²SCAN+rVV10's, with searches for lower electronic states, 3 runs (72 atoms): 259 to 770 s each on 16 vCPUs (AMD EPYC, Intel Xeon).", "single points in our DFT code, with searches for lower electronic states, by r²SCAN+rVV10 (71 atoms): 119 s on 16 vCPUs (Intel Xeon).", "HSE06+rVV10 single point in our DFT code, started from r²SCAN+rVV10's, with searches for lower electronic states, 2 runs (1 to 71 atoms): 11 to 21 s each on one H200.", "r²SCAN+rVV10 relaxation of the solid metal in our DFT code (2 atoms): 16 s on 8 vCPUs (Intel Xeon)."]}